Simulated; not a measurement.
{"formula": "WNi4", "space_group": "I4/m", "property": "optical response and colour of a metal", "method": {"name": "r²SCAN", "program": "dft", "known_error": "In our tests on 21 metals, its reflectance near 633 nm missed the measured one by 4 percentage points in the median, but by 19 to 28 in copper, TiN and AuAl₂, and in an earlier test by 38 in VN."}, "notes": ["The spectrum is that of independent particles, without local fields or spin–orbit coupling. The free electrons' damping isn't calculated, but taken as 0.1 eV. The transitions between bands are smeared by 0.1 eV, and their lifetimes, which would smooth peaks and dips, are left out.", "A reflectance is a flat surface's at normal incidence, and the colour is that of its mirror reflection in daylight. They and ε are means over polarisations. The film is free-standing and has that mean ε, and the sunlight is AM1.5G. The sphere is far smaller than the wavelength, and a value for a range is a mean over photon energy.", "The lowest plasmon is taken as the first energy at which ε₁ rises through zero with an ε₂ under 2, or under 5 if that zero is sharp. The strongest peak of energy loss can lie far higher. Over 8 eV ε₁ often grazes zero, so the plasmon can be many eV wide, and another zero could have counted. Its energy hasn't been tested against measurement."], "structure": {"cell": {"a": 5.685, "c": 3.514}, "sites": [["W", "2a", 0, 0, 0], ["Ni", "8h", 0.1989, 0.4006, 0]], "relaxed_in": "r²SCAN", "starting_structure": "a measured one from the Crystallography Open Database"}, "values": {"unscreened_plasma_energy_of_free_electrons_eV": 3.29, "least_unscreened_plasma_energy_over_polarisations_eV": 2.95, "polarisation_of_plasmon_and_onset": "along c", "lowest_plasmon_eV": 15.16, "interband_onset_eV": null, "reflectance_percent": {"450 nm": 65, "550 nm": 63, "633 nm": 59, "650 nm": 59}, "permittivity_at_633_nm": {"ε1": 11, "ε2": 35}, "interband_ε2": {"0.5 eV": 80, "0.75 eV": 46, "1 eV": 29, "1.25 eV": 42, "1.5 eV": 40, "2 eV": 36, "3 eV": 25, "5 eV": 8.0}, "colour_CIELAB": {"L*": 83, "a*": -2, "b*": -2, "C*": 3}, "sunlight_absorbed_by_an_opaque_piece_percent": 38, "daylight_through_a_10_nm_film_percent": 10, "width_of_hyperbolic_range_eV": 0.0, "absorption_of_a_small_sphere_in_water_um2_per_um3": {"400 to 700 nm": 7.5, "700 to 1350 nm": 2.9}, "mean_interband_ε2_from_800_to_2500_nm": 44}, "ground_state": {"method": "r²SCAN", "program": "dft", "energy_above_hull_meV_per_atom": 0, "magnetic_order": "none"}, "notes_on_the_results": {"notes": ["The free electrons' plasma energy is 3.29 eV (2.9 across c and 3.9 along c). The plasmon is given for light polarised along c, where the crystal conducts best. That polarisation's ε₁ first rises through zero at 0.82 eV, but with an ε₂ of 42 that is too damped to count as a plasmon. The lowest zero that is sharp, or has little loss, is the plasmon at 15.16 eV.", "Up to 8 eV, the mean ε₂ of the transitions between bands has a local peak of 43 at 2.3 eV. For light polarised along c, the ε₂ of the transitions between bands is already over 1 at 0.3 eV, the lowest energy that is looked at, so no onset is given. A clear window, in which it stays under 1 just above the plasmon, is looked for only where the plasmon lies under 5 eV.", "At 633 nm, depending on the polarisation, it reflects 60% across c and 57% along c, a contrast of 3 points.", "The absorption of a small sphere of it in water has no strong, clear peak between 0.5 and 5 eV, but rises to 54 μm² per μm³ by 5 eV. The sphere's plasmon needs ε₁ near −3.5 and a small ε₂.", "From 0.3 eV, the lowest energy that is looked at, to 0.62 eV, ε₁ is negative for one polarisation and positive for another, and that is the widest of several such stretches. But to count as hyperbolic it has to be larger in size than ε₂ in both, and no such range is 0.05 eV wide. Within that stretch it comes nearest at 0.49 eV, where ε is 12 + 88i across c and −12 + 91i along c."]}, "run_times": {"this_property": ["r²SCAN single point with independent-particle optics (5 atoms, 1,215 k-points, 45 empty bands): 12 min on 4 vCPUs (Intel Xeon)."]}}